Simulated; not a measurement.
{"formula": "GaAl2N3", "space_group": "Cm", "property": "point defect", "of": {"defect": "Mg on Ga's site", "site": ["Ga", "2a", 0.3325, 0, 0.6641]}, "method": {"name": "r²SCAN supercell at one k-point, searched from several starting structures in PBEsol, relaxed in VASP, given its energies by single points in our DFT code, corrected for its size, and set against HSE06's band edges", "program": "VASP 6.6.1 for the supercells' structures, with our DFT code for their energies, our DFT code for the band edges and the permittivity, and pydefect 0.10.1 for the correction", "known_error": "Twenty-four acceptors' levels were 0.26 eV from measured ones on average, and mostly too deep, and localised holes were up to 0.8 eV too deep; formation energies were 0.5 eV off for Schottky and Frenkel pairs, nearly all in halides, and a like calculation of neutral oxygen vacancies was 0.8 eV off. All those tests but the oxygen vacancies' had VASP's energies for the supercells, and not our DFT code's. The cells weren't relaxed again in our DFT code, which would usually change the energies only slightly."}, "notes": ["The remaining notes are on the crystal's structure and ground state.", "The gap in r²SCAN is typically 20 to 30% too narrow, by our tests."], "caution": "Some of these results are doubtful; see the notes after them.", "structure": {"cell": {"a": 11.475, "b": 3.131, "c": 7.414, "beta": 104.81}, "sites": [["Ga", "2a", 0, 0, 0], ["Ga", "2a", 0.3325, 0, 0.6641], ["Al", "2a", 0.0556, 0, 0.6086], ["Al", "2a", 0.3866, 0, 0.2773], ["Al", "2a", 0.6655, 0, 0.3325], ["Al", "2a", 0.7208, 0, 0.945], ["N", "2a", 0.1281, 0, 0.8691], ["N", "2a", 0.1785, 0, 0.4785], ["N", "2a", 0.4621, 0, 0.5367], ["N", "2a", 0.5144, 0, 0.1574], ["N", "2a", 0.7913, 0, 0.2067], ["N", "2a", 0.8451, 0, 0.8202]], "relaxed_in": "r²SCAN", "starting_structure": "a calculated one from the Materials Project"}, "values": {"host_band_gap_eV": 4.68, "stable_charges": [0, -1], "further_charges_may_be_stable": true, "transition_levels": [{"charges": "0/-1", "above_valence_band_eV": 0.94, "below_conduction_band_eV": 3.74}], "formation_energy_with_fermi_level_at_valence_band_top_eV": {"0": 2.09, "-1": 3.03}, "formation_energy_with_fermi_level_in_mid_gap_eV": 0.69, "growth_for_these_energies": {"favours_the_defect": "most", "chemical_potentials_from_elements_at_0_K_eV": {"Mg": -0.85, "Ga": -0.28}, "in_equilibrium_with": ["the phases into which the crystal would decompose, in its place", "N₂ gas at 1000 K and 1 bar", "solid AlN from the Materials Project", "solid Mg₃N₂ from the Materials Project"]}, "unpaired_electrons": {"0": 1, "-1": 0}}, "ground_state": {"method": "r²SCAN", "program": "our DFT code", "energy_above_hull_meV_per_atom": 6, "magnetic_order": "none"}, "notes_on_the_results": {"notes": ["Charges from +1 to −1 were calculated, in a supercell of 96 atoms whose images lie 9.7 Å apart. There, at one mean-value k-point, away from Γ, VASP relaxed eight defect structures with PBEsol, and then, with r²SCAN, the best at each charge that the defect held. A relaxation stops, often at its first step in the second functional, once it is predicted to gain under 4 meV more in the first or 8 meV in the second, and that gain is counted. One that runs out of steps may have up to 50 meV left. The size correction (after Kumagai and Oba) uses a static permittivity of 8.3 to 9.5 by axis. Of two sites it is on the one that is lowest at a charge of −1, by 0.02 eV in PBEsol. Its other charges were started only there, and on another site its levels may differ.", "Aligned by the mean electrostatic potential, HSE06's valence-band top lies 0.63 eV below r²SCAN's, and its conduction-band bottom 0.16 eV above r²SCAN's, whose gap is 3.89 eV with the supercell's settings. Unless it is said below, a deep level stays put while those edges move, so its depth changes by that edge's shift.", "The formation energies and levels are from single points in our DFT code with r²SCAN, at the same k-point, on the structures that VASP relaxed: the perfect cell's and the defect's at charges of +1, 0 and −1, and also as the trapped hole distorts it. The elements' energies are our DFT code's too, as the chemical potentials are. The structures, the spins, the orbitals that decide which states count and the relaxation that follows a capture are VASP's. So are r²SCAN's own gap and band edges above.", "At the level (0/−1) the hole is localised on a single N (one with 1 Al, 2 Ga and 1 Mg neighbours), though it is at the point of spreading. Its energy is taken from the orbital that it empties, in the distorted cell with that orbital filled, since r²SCAN would spread it out, and moves with the valence-band top from r²SCAN to HSE06. In our tests holes that spread this far over their neighbours came out 0.2 to 0.3 eV too deep in a cell of the usual size. It isn't known whether the defect can turn positive, since no starting structure put a second hole into the first one's distortion.", "At a charge of −1, it has 4 N at 2.01 to 2.05 Å, where Ga had 4 N at 1.93 to 1.96 Å. At a charge of 0 the defect has the localised hole. 37% of its orbital is on one N, with 30% in all on three more N, up to 6.1 Å away. The first N's bond to Al, of 1.85 Å, lengthens by 0.04 Å, its 2 bonds to Ga, of 1.89 Å, lengthen by 0.04 Å, and its bond to Mg, of 2.01 Å, lengthens by 0.08 Å.", "These energies put the crystal 6 meV per atom above its competing phases of other formulas, which is within the functional's error, so it is taken as level with them, which narrows the chemical potentials' range or fixes them.", "The following capture's numbers are only for information, and aren't settled, since the carrier is loosely trapped, and in GaN such a one's emission came out 0.8 eV too low. At a charge of 0 the defect can capture an electron from the conduction-band bottom, which frees 3.74 eV. The atoms then move, by 0.9 amu^½ Å in mass-weighted distance, and give 0.43 eV to phonons, so the emission peaks at 3.32 eV. Of that relaxation, 0.18 eV is the correction for the cell's size, mostly for the ions' polarisation beyond it. The motion and its forces are only those within the cell. By the forces that set off that motion, the phonons' mean energy is 72 meV, and so the Huang–Rhys factor is 5.9. That makes the band 0.41 eV wide at half its height in the cold, and 0.44 eV at 300 K. The two states' parabolas cross 6.4 eV up, which is the classical barrier to capture without light. Any error in HSE06's gap passes into these energies.", "Whether the perfect crystal traps a hole as deeply isn't known.", "With the Fermi level at the valence-band top, the formation energy is 3.63 eV at a charge of +1. By these runs that charge is never stable, and in a larger cell the defect may not keep it.", "N₂ is taken as no richer than at 1000 K and 1 bar, and all else is at 0 K. With the Fermi level less than 1.65 eV below the conduction-band bottom its energy is below zero, so it would form until it had pushed the Fermi level back.", "Only the nearest neighbours are listed, so longer bonds may be left out. HSE06 often makes so wide a gap too narrow, by a few tenths of an eV or, in the widest, by over 2 eV, so levels may lie further from one edge or both than is given, and one just inside the true gap may be missed. The edges' error also passes into the formation energies of charged states, and of those with a shallow or localised carrier."]}, "run_times": {"this_property": ["Our DFT code, r²SCAN single point, 6 runs: from 15 s (12 atoms, 81 k-points) to 1.9 min (96 atoms, 1 k-point, spin-polarised) on 4 vCPUs, summing to 5.5 min.", "Our DFT code, HSE06 single point (12 atoms, 48 k-points): 28 s on 16 vCPUs (AMD EPYC).", "Our DFT code, r²SCAN single point with band energies, 2 runs (12 atoms, 162 k-points): 13 s (bands at 4 k-points) and 18 s (bands at 18 k-points) on 4 vCPUs.", "Our DFT code, r²SCAN DFPT Γ-point phonons, permittivity and Born charges with their ground state (12 atoms, 81 k-points, further k-points of its own for the field's response): 54 s on 4 vCPUs (Intel Xeon 6975P-C).", "pydefect, finite-size charge corrections, 15 runs: 2 to 5 s each on 4 vCPUs (AMD EPYC), summing to 45 s.", "Its runs, timed or not, include those on the perfect crystal, and any on an element, but not those behind its hull of competing phases."]}}